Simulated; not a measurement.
{"formula": "BaCa3Te4", "space_group": "P6_3/mmc", "property": "refractive index and optical absorption", "method": {"name": "r²SCAN+rVV10 by independent particles, moved to HSE06's gap, without excitons, local fields, phonons or spin–orbit coupling", "program": "dft", "known_error": "In our tests on 54 crystals with direct gaps over 1.2 eV, it missed the refractive index measured below the gap by 3% on average, while Abbe numbers were about a quarter too high, and absorption near the edge was often only half the measured."}, "notes": ["The onsets share the error of HSE06's gap. In our tests on 150 semiconductors to which it gave 1 to 4 eV, HSE06 missed the measured gap by 0.3 eV on average, and was up to about 1 eV too narrow in ionic ones.", "The remaining notes are on the crystal's structure and ground state.", "The gap in r²SCAN+rVV10 is typically 20 to 30% too narrow, by our tests.", "With spin–orbit coupling a gap in r²SCAN+rVV10 is usually too narrow, so it needn't be nearer the real one than the gap without."], "caution": "Some of these results are doubtful; see the notes after them.", "values": {"refractive_index_at_long_wavelengths": 2.42, "electronic_permittivity": 5.84, "refractive_index_at_589_nm": 2.61, "refractive_index_at_589_nm_by_polarisation": {"across c": 2.58, "along c": 2.66}, "birefringence_at_long_wavelengths": 0.046, "birefringence_at_589_nm": 0.082, "abbe_number": null, "onset_of_direct_absorption_at_1_per_μm_eV": 3.07, "onset_above_band_gap_eV": 0.97, "onset_of_direct_absorption_at_10_per_μm_eV": 3.14, "direct_absorption_at_589_nm_per_μm": 0, "efficiency_of_an_ideal_solar_cell_0.5_μm_thick_by_direct_absorption_percent": 2.4}, "structure": {"cell": {"a": 4.573, "c": 30.438}, "sites": [["Ba", "2c", "1/3", "2/3", 0.25], ["Ca", "2a", 0, 0, 0], ["Ca", "4f", "1/3", "2/3", 0.6185], ["Te", "4e", 0, 0, 0.1772], ["Te", "4f", "1/3", "2/3", 0.0593]], "relaxed_in": "r²SCAN+rVV10", "starting_structure": "a calculated one from the Alexandria database"}, "ground_state": {"method": "r²SCAN+rVV10", "program": "dft", "energy_above_hull_meV_per_atom": 31, "magnetic_order": "none"}, "notes_on_the_results": {"notes": ["Every transition is moved up by 0.45 eV, which makes the least direct gap 3.07 eV, as in HSE06. The band gap in HSE06 is 2.09 eV, and without phonons nothing is absorbed between the two.", "The transition across r²SCAN+rVV10's least direct gap, at M, is allowed: its Kane energy 2|p|²/m is 2.53 eV, as a mean over polarisations (1.5 across c and 4.6 along c). That is summed over the 3 transitions within about 0.03 eV of the lowest.", "Up to 10 eV, the mean ε₂, smoothed, has peaks of 4.0 at 3.4 eV and 10 at 6.0 eV.", "The mean index rises by 0.1830 from 656 to 486 nm, for an Abbe number of 8.8, which doesn't count, since with phonons the crystal would absorb some of that light across its indirect gap.", "Sunlight (AM1.5G) offers 12.6 mA/cm² above the band gap of 2.09 eV, of which a film 500 nm thick on a mirror, with no reflection at its front, absorbs 1.5 by direct transitions. With only the radiative loss of a perfect absorber with that gap, a film's efficiency would be 2.4%. With so indirect a gap a real film also absorbs with a phonon's help, as silicon does, and could be far more efficient.", "Spin–orbit coupling, which is left out, narrows the least direct gap by 0.22 eV, and may move the onsets by as much."]}, "run_times": {"this_property": ["HSE06 single point with band energies (16 atoms, 25 k-points, bands at 3 k-points): 41 s on 16 vCPUs (AMD EPYC).", "r²SCAN+rVV10 single point with independent-particle optics, 2 runs (16 atoms, 36 k-points): 42 s (1 k-point for the optics, 78 empty bands) and 12 min (134 empty bands) on 4 vCPUs (AMD EPYC).", "Together these used 62 vCPU-minutes."]}}